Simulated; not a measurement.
{"what": "One F atom of 25 eV hits bare amorphous InGaZnO₄, along the normal, as an ion from a plasma would", "aimed_at": "point 1 of an evenly scattered sequence", "series": "Other records change one of the energy, the projectile, the angle, the aim and the surface.", "method": "Born–Oppenheimer dynamics on r²SCAN forces from plane-wave PAW DFT in VASP, at a cutoff of 400 eV, with the PAW files O_GW_new, Zn_GW, In_d_GW, Ga_d_GW, H_GW and F_GW_new, the Γ point, Gaussian smearing of 0.08 eV and no dipole correction. Our script moved the atoms by velocity Verlet, with a varying time step. The slab was relaxed in r²SCAN, to forces of 0.04 eV/Å, and starts at rest, with no thermal or zero-point motion. The F arrives as a neutral atom with 25 eV far from the surface, and stands for an ion that has been neutralised on its way in. It starts spin-polarised, and the total spin is free to change. The atoms at the slab's back are on weak springs, with friction and a mass of at least 16 daltons, so that they take up the shock as a deep solid would. Atoms over 6.1 Å to the side of the first contact have a weaker friction, which takes up what would have spread sideways, unless the projectile has touched them or they're off their sites. Spin-polarised states are tried as atoms come loose. They're also tried every 70 steps while a bond is broken. From 18 fs on, up to 32 more trials come every four steps while a recoil of B, C, N, O, S, Se, Mo or W that has been torn from its bonds has no moment, or has come back with a high spin (when a lower one is tried), and up to 20 of them every ten steps while a bond is broken and there's no spin. A torn recoil counts as loose. If a trial's state is lower, and the atom or group that gains the moment is loose, that gets the difference back as motion, having been pulled back by too high a state. Otherwise the difference is lost. Whatever comes clear of the slab is taken out of the cell, and its energy is corrected for the rest of its way by calculating it and the slab apart. The run ends 60 fs after the last atom had 1 eV or was on its way out, or at a limit of time or steps. It goes on for up to 510 fs after the hardest collision while a halogen, or a projectile heavier than He, is driven in and most of the energy is potential, since it may then rebound. If a bond has changed, an atom other than H is over 2 Å from its place, or the slab has gained or lost an atom, it's then relaxed with its back held, which is a sudden quench. But this flight was stopped early, at 130 fs, and wasn't relaxed, so its greatest and closest values are those up to then.", "surface": "The slab was cut from a glass that the learned potential PET-MAD-S 1.6 quenched from the melt, and that r²SCAN+rVV10 relaxed to zero stress. Its lower part is held, and carries three split water molecules. That potential placed the water, and annealed the slab, and r²SCAN+rVV10 then chose among several forms. This is one patch of 1.2 nm² of one glass, whose sites differ from each other and from other patches'. For this impact it was repeated sideways, to 2 times the area. The cell is Ga₂₄In₂₄Zn₂₄O₁₀₂H₁₂, over 233 Å², and 11.4 Å thick. Here only 40 atoms count as its back, and the rest are free.", "known_errors": "This is one trajectory, and no yield or mean. The first collision changes smoothly with the aim and the energy, but what leaves and what damage stays can change wholly with a shift of a few tenths of an Å, as a real surface's vibrations would bring. The surface is undamaged, where one under a plasma is soon disordered. The electrons stay in their ground state, so an ion's neutralisation energy and any heating of the electrons are left out. Along the part of its path that lies no more than 1 Å outside the slab, Lindhard and Scharff's formula puts the projectile's loss to them at 1.3 eV (5% of its energy), which is only a rough guide for so slow an atom. The usual cells' sizes and frictions were tested with the learned potential NEP89 and a ZBL repulsion, on 780 impacts of Ar at 25 to 75 eV on 13 surfaces, against cells of about 800 to 1,500 atoms, which for the amorphous ones were wider but no deeper. The projectile's fate was the same in 97%, and the energy that it kept differed by a mean 0.4% of the impact's. Where either cell lost an atom off its top, both lost as many in about 70%. The counts of broken bonds differed by 28% of their mean. This sort of impact hasn't been checked against measurements.", "doubts": ["Some of these results are doubtful; see the notes after them."], "depths": "Depths count down from the host's top, which is the highest atom of its own elements in the slab at rest, outside any loose molecule, and are negative above that. Bonds are judged by distance.", "first_atoms_near_the_line_of_flight_in_r²SCAN": [{"atom": "O", "depth_Å": 2.03, "off_the_line_by_Å": 0.86, "bonded_to": "1 Ga, 1 In and 1 Zn", "its_shortest_bond_Å": 1.86, "Bader_charge_e": -1.24}, {"atom": "Zn", "depth_Å": 2.03, "off_the_line_by_Å": 1.02, "bonded_to": "3 O", "its_shortest_bond_Å": 1.87, "Bader_charge_e": 1.23}, {"atom": "In", "depth_Å": 3.81, "off_the_line_by_Å": 1.78, "bonded_to": "5 O", "its_shortest_bond_Å": 2.11, "Bader_charge_e": 1.9}, {"atom": "O", "depth_Å": 4.96, "off_the_line_by_Å": 1.19, "bonded_to": "2 Ga and 1 In", "its_shortest_bond_Å": 1.88, "Bader_charge_e": -1.3}], "the_hardest_collision": {"about": "The step with the greatest force on the projectile, before anything had left. Its potential energy counts from the slab at rest and the projectile far away, and is a single point in each method on r²SCAN's structures.", "fs": 17.6, "depth_Å": 1.32, "nearest_atom": "O", "distance_Å": 1.24, "r²SCAN_force_eV_per_Å": 46.5, "the_projectile's_kinetic_energy_eV": 8.25, "potential_energy_eV": {"r²SCAN": 13.36, "r²SCAN+rVV10": 13.22, "PBEsol": 12.01, "RPBE": 13.72}, "the_methods'_spread": "1.71 eV, which is 7% of the impact's energy"}, "starting_structure": {"about": "36 atoms at and beneath the first contact, relaxed in r²SCAN. All places are in Cartesian Å, with x and y from the aim, and z from the host's top. The line of flight crosses x = y = 0 at z = 1.94.", "cell": [[-10.511, 10.751, 0.0], [-11.147, -10.751, 0.0], [0.0, 0.0, 25.4]], "r²SCAN_gap_on_these_k-points_eV": 2.0, "atoms": ["O 2.21 2.76 0.00", "O -2.07 -4.00 -0.42", "In 3.62 1.94 -1.18", "Ga 1.60 3.92 -1.21", "O -0.29 3.81 -1.58", "Zn 2.17 -3.83 -1.62", "O 3.87 -3.15 -1.79", "Ga -2.45 -2.99 -1.89", "O 0.25 0.82 -2.03", "Zn -0.13 -1.01 -2.03", "O -2.01 -1.23 -2.21", "O 3.04 0.37 -2.40", "Ga -0.86 2.26 -2.41", "Zn 3.28 -1.47 -2.44", "O -2.61 1.77 -2.57", "Ga -4.47 2.13 -2.59", "O 1.21 -2.29 -2.61", "O 2.87 3.57 -2.60", "O -1.14 -4.04 -2.88", "O -4.80 0.55 -3.59", "In -2.76 0.05 -3.80", "In 1.53 0.92 -3.81", "O -0.12 2.28 -4.15", "O 4.22 -1.61 -4.20", "Ga 0.74 -2.62 -4.41", "Ga 4.60 0.15 -4.69", "O 0.86 -0.82 -4.96", "Ga -0.46 3.87 -5.02", "O 3.18 1.38 -5.02", "O -0.65 -3.59 -5.27", "O -2.62 -1.07 -5.46", "O 1.97 -3.48 -5.48", "O -2.69 1.69 -5.54", "Zn -1.07 1.88 -6.76", "O 0.76 1.30 -6.80", "Ga 1.06 -0.52 -6.82"]}, "notes_on_the_results": {"doubts": ["The run reached its limit of computing time at 130 fs, while an atom was still fast or loose or might rebound, so more might yet have happened."]}, "run_times": ["r²SCAN relaxation in VASP, 2 runs (186 atoms): 4,363 to 9,011 s each on 32 vCPUs (AMD EPYC).", "single points of a free atom or molecule in VASP, in several spin states (r²SCAN) (1 atoms): 80 s on 16 vCPUs (AMD EPYC).", "a leg of a r²SCAN trajectory in VASP, 16 runs (187 atoms): 8,008 to 36,699 s each on 32 vCPUs (AMD EPYC, Intel Xeon).", "single points in VASP (r²SCAN, r²SCAN+rVV10, PBEsol, RPBE), 2 runs (186 to 187 atoms): 1,738 to 2,091 s each on 32 vCPUs (AMD EPYC).", "single points of a free atom or molecule in VASP, in several spin states (r²SCAN, r²SCAN+rVV10, PBEsol, RPBE) (1 atoms): 267 s on 16 vCPUs (AMD EPYC).", "r²SCAN single point in VASP, with Bader's charges by critic2 (186 atoms): 1,355 s on 32 vCPUs (AMD EPYC)."]}